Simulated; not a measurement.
{"fragment": "CH3CH2CH", "formula": "C3H6", "face": "γ-TiAl(110)", "about": "Part of a network of reactions for the thermal atomic layer deposition of TiAl on itself. The slab was cut from the crystal at rev-vdW-DF2's lattice (a = 2.808, c = 4.064 Å), and is 8.4 Å thick, with its lowest 57% of atoms held and Al outermost. Its indices are those of the usual four-atom cell, whose a is √2 times that one. In rev-vdW-DF2 it had the lowest surface energy, by only 1 to 3%, of 8 endings of 5 low-index faces that aren't polar, each in its smallest cell, at chemical potentials midway between those of the film's equilibria with its two neighbouring solids. In rev-vdW-DF2's tests of this slab with Cl, CO and an adatom, a finer k-mesh than the energies' moved an energy of adsorption by up to 0.02 eV (1.3%), a wider cell (where the site was the same) by 0.02 eV (1.4%), and more held layers by 0.09 eV (6.0%), where the percentages are of those energies' mean size. The film is taken to be this form of the crystal, though it may grow in another, or be amorphous. The clean slab has no moment in rev-vdW-DF2, but r²SCAN+rVV10 has a magnetic state that is 5 meV an atom lower, which isn't used.", "method": "Plane-wave PAW DFT. rev-vdW-DF2 made the structures and vibrations, from starts that learned potentials proposed, and r²SCAN+rVV10, optB88-vdW and RPBE are single points on those structures. optB88-vdW is close kin to rev-vdW-DF2, so their agreement shows little, and RPBE has no dispersion, so it binds large fragments too weakly. A star marks what is adsorbed. Each fragment is alone in its cell on a clean face, where a film that grows is crowded and rough. Energies are electronic, with no zero-point energy unless they say so. The slab is Al48Ti36, with its lowest 48 atoms held, in a cell of 1.37 nm² by 25 Å, with a dipole correction. Its k-mesh is 2×2 shifted for structures and 3×3 for energies, which are extrapolated from a Gaussian smearing of 0.2 eV. Each energy had a search for lower electronic states. rev-vdW-DF2's also tested for a magnet, and the other methods have spin only where it found one. Free molecules and solids were relaxed in rev-vdW-DF2 too, in cells and meshes of their own, and each method has one cutoff for them and the slab. Atoms count as bonded within 1.22 times the sum of their covalent radii plus 0.1 Å, and hollows of different stacking aren't told apart. Wavenumbers are with the slab held still, so by the reduced mass the stretch of a bond to one of its atoms is too low, by up to about half where that atom is much the lighter.", "search": "The learned potential PET-MAD relaxed 112 starts, which were made by docking it at random sites. It then tried 64 changes to the lowest. Another learned potential relaxed 144 more starts. DFT relaxed 5 of the proposed structures.", "known_errors": ["Against 9 binding energies of H, O and small molecules on Ru, Rh and Ir, derived from measurements, the mean absolute error was 0.33 eV (29% of the mean size) in rev-vdW-DF2, 0.49 (43%) in r²SCAN+rVV10, 0.33 (29%) in optB88-vdW and 0.29 (25%) in RPBE. In rev-vdW-DF2, all of them were too strong. RPBE's error is mostly that of NH₃ and two alkanes, which it binds too weakly or not at all. In rev-vdW-DF2, 7 differences between them of over 0.2 eV (0.61 on average) were 25% off, and 100% had the right sign. So rev-vdW-DF2 missed our pass mark (0.2 eV and 25%, with differences under 50% off and 85% right in sign). Trends between faces are barely tested. No measured case had a halogen, a precursor or a large ligand, or was on Mo or a compound.", "A random 75 early fragments were searched again, about three times as hard and from another seed. In rev-vdW-DF2 that found a state over 0.1 eV lower (3% of a mean formation energy) in 6 of them, by at most 0.8 eV. The larger ones among them had had about 50 to 65 starts on PET-MAD, where later ones have 112."], "formation_energy_eV": {"reaction": "3 CH4(g) → CH3CH2CH* + 3 H2(g)", "rev-vdW-DF2": 1.83, "r²SCAN+rVV10": 2.05, "optB88-vdW": 1.84, "RPBE": 2.92, "range": "1.09 eV, 50% of their mean size (0.22 eV without RPBE)", "signs": "agree"}, "in_rev-vdW-DF2": {"bonded": "C to 2 Al and 2 Ti; H to 1 Ti", "bonds_to_the_slab_Å": {"C1–Al(s)": [2.19, 2.21], "C1–Ti(s)": [2.26, 2.28], "H2–Ti(s)": [1.95]}, "own_bonds_Å": {"C1–H2": 1.16, "C1–C3": 1.56, "C3–H4": 1.11, "C3–H5": 1.1, "C3–C6": 1.53, "C6–H7": 1.11, "C6–H8": 1.1, "C6–H9": 1.1}, "bader_charge_e": -1.46, "bader_charges_e": {"C1": -1.38, "H2": -0.08, "C3": 0.05, "H4": -0.04, "H5": 0.0, "C6": 0.01, "H7": -0.03, "H8": 0.01, "H9": -0.01}, "work_function_eV": {"clean": 4.29, "with_it": 3.97}, "d_band_centre_of_the_bonded_atoms_when_clean_eV": 1.13, "largest_move_of_a_slab_atom_Å": 0.12, "wavenumbers_cm-1": "55 94 145 212 255 294 379 498 679 752 861 1008 1030 1032 1244 1279 1355 1408 1425 1437 1462 2304 2813 2898 2955 2974 3005", "poses_and_their_eV_above_it_on_the_structures_mesh": [["C to 2 Al and 2 Ti; H to 1 Ti", 0.0], ["C to 2 Al and 2 Ti; H to 1 Ti", 0.1], ["C to 2 Al and 1 Ti; H to 1 Ti", 0.49]], "structure_Å": "C1 0.00 0.00 0.56; H2 -0.01 1.15 0.67; C3 -0.11 -0.40 2.05; H4 -1.13 -0.16 2.44; H5 -0.03 -1.50 2.13; C6 0.90 0.28 2.98; H7 1.94 0.00 2.71; H8 0.74 -0.02 4.02; H9 0.82 1.37 2.92; Ti(s) -0.01 -1.37 -1.25; Ti(s) -0.02 1.38 -1.26; Al(s) 2.13 -0.07 0.04; Al(s) -2.15 -0.06 0.03"}, "run_times": ["a search for a fragment's poses with the learned potential PET-MAD (93 atoms): 636 s on 16 vCPUs (Intel Xeon).", "relaxations with a learned potential, and not DFT (93 atoms): 19 s on one shared H100.", "rev-vdW-DF2 relaxation of a slab, 6 runs (84 to 93 atoms): 24 to 517 s each on 16 vCPUs (AMD EPYC, Intel Xeon).", "rev-vdW-DF2 single point on a slab, with a search for lower electronic states, 3 runs (84 to 93 atoms): 22 to 264 s each on 16 vCPUs (AMD EPYC).", "r²SCAN+rVV10 single point on a slab, with a search for lower electronic states, 2 runs (84 to 93 atoms): 85 to 343 s each on 16 vCPUs (AMD EPYC, Intel Xeon).", "optB88-vdW single point on a slab, with a search for lower electronic states, 2 runs (84 to 93 atoms): 35 to 36 s each on 16 vCPUs (AMD EPYC).", "RPBE single point on a slab, with a search for lower electronic states, 2 runs (84 to 93 atoms): 26 to 38 s each on 16 vCPUs (AMD EPYC).", "rev-vdW-DF2 force constants of an adsorbate by finite differences in the DFT code, 2 runs (93 atoms): 362 to 656 s each on 16 vCPUs (AMD EPYC, Intel Xeon)."]}